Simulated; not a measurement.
{"subject": "A step of wet etching: the Ge–H bond of GeH(SiH₃)₂–H, attacked in water by H₂SO₅, as an oxidant, with 3 further water molecules", "context": "The cluster is a free molecule that stands for one site of SiGe, with no lattice to hold it. The etchant is met in sulfuric acid with H₂O₂. Clusters and etchants are crossed systematically, so this needn't be a workable etch, and one step's rate isn't a film's etch rate.", "cluster_smiles": "[SiH3][GeH:1]([SiH3])[H:2]", "etchant_smiles": "[OH:3][O:4]S(O)(=O)=O", "numbered_atoms": "1 is the centre, 2 leaves it, and 3 or an atom like it attacks, and parts from 4. Protons on N, O, S and halogens are free to move, so the names are of the starting forms.", "total_charge": 0, "method": {"search": "A learned potential (OrbMol-v2), with a correction for the solvent that we fitted to DFT, searched at random for the complexes, intermediates and saddles, with protons passing directly or by way of the other molecules. It kept only paths on which the named etchant breaks the named bond, though a water may bind the centre too, and which leave the cluster's other bonds whole. So an attack by another of the molecules, on another bond or on a capping group may be faster. Most of that search ran on a quicker network that we taught to copy the potential, which then refined the lowest. All structures are closed shells, so no path by way of radicals, or of the solid's own electrons and holes, was searched.", "structures_and_vibrations": "B3LYP-D4 in PySCF, in a C-PCM continuum of water with SMD's radii (but at least 2 Å for metals), then converged the lowest candidates, followed each saddle downhill to both its ends by relaxations in short steps, and gave the vibrations, by differences of its forces. Its basis is def2-SVP on H to F, and def2-TZVP on heavier atoms without the main groups' f functions, with diffuse functions on N, chalcogens and halogens. Every structure, vibration and energy here is from DFT or beyond. ", "energies": "Final energies are single points by PySCF, in the def2-TZVPD basis with density fitting, in SMD's continuum of water at 25 °C, with SMD18's radii for Br and I and at least 2 Å for each metal. Elements past Kr have def2's scalar-relativistic core potentials, and there is no other relativity, no spin–orbit coupling and no counterpoise correction. The second continuum is C-PCM, with 1.2 times the van der Waals radii (1.32 Å for H, and at least 2.4 Å for metals) and no surface tensions. The values in a vacuum are on the same structures. There most ions with two or more negative charges don't bind their last electrons, which only the basis holds in. CCSD(T) is a composite estimate of its basis limit in a vacuum, with ωB97M-V's solvation energy added: Hartree–Fock in quadruple zeta, MP2's correlation extrapolated from triple and quadruple zeta (both by PySCF), and Psi4's DLPNO-CCSD(T) less its local MP2 in triple zeta, with its normal cut-offs, but for a tight one on pairs and looser ones on triples. The bases are jun-cc-pV(n+d)Z for H, B to F and Al to Cl, cc-pwCVnZ for the d block, and aug-cc-pwCVnZ less its highest diffuse shell for the heavier p block, with core potentials from Cu on. The d block's outer cores and the heavier p block's d shells are correlated, and other cores are frozen. On 14 small reactions of ours, the local approximation was 0.014 eV (0.6% of their mean size) from canonical CCSD(T) on average, and at most 0.04 eV (3%), and bound every complex a little too weakly.", "charges_and_bond_orders": "Charges, Wiberg's bond orders (both in intrinsic atomic orbitals) and frontier levels are ωB97M-V's in SMD. Atoms are numbered by their lines in that point's own structure, and angles are in degrees.", "free_energies": "A free energy adds to each method's energy the zero-point and thermal terms of a rigid rotor and harmonic oscillator, with Grimme's free-rotor entropy for soft modes, at 1 mol/L. Each state is the lowest arrangement that was found for it, with no symmetry number or entropy of conformers, so values are for one bond. Changes of conformer and of hydrogen bonds, the moves of protons away from an intermediate's centre or within the reactants' and products' complexes, and a metal's uptake of water are all taken to be fast.", "barriers_and_rates": "The barrier is the largest rise in free energy along the path, from the separate reactants, their complex, or any intermediate that is reached before that rise's top. B3LYP-D4, with estimated thermal terms, judges which minima off the path are so reached. But where such a minimum seemed deep enough to raise the barrier, and its way in lay within about 30 kJ/mol of that top, ωB97M-V at 25 °C settles it for all methods. Every method's barrier is along the path that is lowest by ωB97M-V, which needn't be its own lowest. Rates are Eyring's, with no tunnelling or recrossing. The continuum is that of pure water at 25 °C at every temperature, which is a rough stand-in for a hot or concentrated bath, and its own entropy is counted in the energy. Bringing molecules together costs a gas's entropy here, so a barrier from the separate reactants probably grows too fast with temperature, by roughly 15 kJ/mol in 100 K, and these rates give no reliable activation energy."}, "known_errors": "These calculations missed their check against measurements, in every method. On 31 measured rates of molecules in water, ωB97M-V's barriers are 13 kJ/mol (17%) off on average, which is over a hundredfold in rate. It orders 49 of 53 clearly different pairs of molecules' rates rightly, but its differences are about as far off as the measured ones are large. Against 19 etch rates of Si, Ge and their compounds, each taken as one site's barrier, it's 27 kJ/mol (30%) off, and orders only 16 of 21 clear pairs rightly, so it doesn't predict selectivities. Its 22 activation energies are 30 kJ/mol (51%) too low on average. No molecule tested an oxidation, fluoride's attack on Si, or any bond of Si or Ge but Si–O, and nothing tested HfO₂, ZrO₂, a low-k film or any III–V compound but AlN. For bonds of Ge, ωB97M-V rightly makes SiGe slower than Si in TMAH, but with a barrier 40 kJ/mol (46%) too high. That of Ge in H₂O₂ is 57 (83%) too high, which wrongly makes it slower than Si there, though it really etches far faster. In our oxidations by peroxides, ωB97M-V is on average 14 kJ/mol (about 12% of the barrier) above CCSD(T) at 100 highest saddles whose O–O is over 1.7 Å, by up to 49, but on average level with it at 292 shorter ones. So a barrier with a long O–O is probably too high, and its choice between two mechanisms with unlike O–O lengths is unreliable. The products' complex is the lowest oxidised form that was found, which may lie further steps beyond the last saddle. In our own tests, three new searches in place of the one, with an earlier and less thorough way of following them up, moved 102 barriers by 4 kJ/mol (6%) on average, 13 of them by over 10, and by at most 26. Converging and vibrating the structures again in a triple-zeta basis on every atom moved 21 smaller cases' barriers by 1.2 kJ/mol (1.4%) on average, and by at most 4. The forces leave out the grid's response. Adding it, on a finer grid, moved 34 structures' free energies by 0.3 kJ/mol on average (0.4% of a typical barrier), and by at most 3.", "separate_reactants": {"about": "The zero of every level is the cluster alone at 1 mol/L, and the etchant together with its waters at 1 mol/L, each in the continuum. That leaves out the coming together of HSO₅⁻ and H₃O⁺ from a dilute bath, whose free energy is +20 kJ/mol by ωB97M-V at 1 mol/L, from three waters round each.", "cluster": {"centre": "Ge2", "centre's_charge": 0.05, "centre's_neighbours": [{"atoms": "Ge2–H7", "group": "H, which leaves", "length_ang": 1.545, "bond_order": 0.97, "charge": -0.07}, {"atoms": "Ge2–Si1", "group": "SiH₃", "length_ang": 2.391, "bond_order": 1.0, "charge": 0.44, "angle_from_the_leaving_atom": 109}, {"atoms": "Ge2–Si3", "group": "SiH₃", "length_ang": 2.391, "bond_order": 1.0, "charge": 0.44, "angle_from_the_leaving_atom": 109}, {"atoms": "Ge2–H8", "group": "H", "length_ang": 1.545, "bond_order": 0.97, "charge": -0.07, "angle_from_the_leaving_atom": 107}], "highest_filled_eV": -9.633, "lowest_empty_eV": 1.108}, "etchant_with_its_waters": {"molecules": "HSO₅⁻ + H₃O⁺ + 2 H₂O", "highest_filled_eV": -10.793}}, "mechanism": "oxidation in one step", "lowest_path_found": [{"point": "the reactants' complex", "molecules": "HSO₅⁻ + GeSi₂H₈ + H₃O⁺ + 2 H₂O", "free_energy_at_25_C_kJ_per_mol": {"ωB97M-V": 33.5, "PBE0-D3(BJ)": 34.5, "r²SCAN-D4": 35.5, "LC-ωPBE-D3(BJ)": 31.6, "ωB97M-V in C-PCM": 35.5}, "energy_without_thermal_terms_by_ωB97M-V_kJ_per_mol": -16.5, "centre": "Ge2", "centre's_charge": 0.04, "centre's_neighbours": [{"atoms": "Ge2–H4", "group": "H, which leaves", "length_ang": 1.539, "bond_order": 0.97, "charge": -0.07}, {"atoms": "Ge2–Si1", "group": "SiH₃", "length_ang": 2.394, "bond_order": 1.0, "charge": 0.43, "angle_from_the_leaving_atom": 110}, {"atoms": "Ge2–Si3", "group": "SiH₃", "length_ang": 2.395, "bond_order": 1.0, "charge": 0.44, "angle_from_the_leaving_atom": 111}, {"atoms": "Ge2–H17", "group": "H", "length_ang": 1.547, "bond_order": 0.97, "charge": -0.07, "angle_from_the_leaving_atom": 107}]}, {"point": "saddle 1", "what": "Between the two ends of its descents, Ge2–O5 forms, H4–O5 forms, Ge2–H4 breaks, O5–O6 breaks and H24 moves from O11 to O10.", "unstable_mode_per_cm": "778i", "that_mode_mostly_changes": ["H4–O5", "Ge2–H4", "O5–O6"], "free_energy_at_25_C_kJ_per_mol": {"ωB97M-V": 129.6, "PBE0-D3(BJ)": 100.1, "r²SCAN-D4": 71.0, "LC-ωPBE-D3(BJ)": 146.1, "ωB97M-V in C-PCM": 144.3}, "energy_without_thermal_terms_by_ωB97M-V_kJ_per_mol": 82.9, "centre": "Ge2", "centre's_charge": 0.09, "centre's_neighbours": [{"atoms": "Ge2–H4", "group": "H, which leaves", "length_ang": 1.631, "bond_order": 0.69, "charge": 0.01}, {"atoms": "Ge2–Si1", "group": "SiH₃", "length_ang": 2.392, "bond_order": 0.99, "charge": 0.46, "angle_from_the_leaving_atom": 106}, {"atoms": "Ge2–Si3", "group": "SiH₃", "length_ang": 2.395, "bond_order": 0.99, "charge": 0.47, "angle_from_the_leaving_atom": 103}, {"atoms": "Ge2–O5", "group": "OH(O)", "length_ang": 3.031, "bond_order": 0.11, "charge": -0.41, "hydrogen_bonds_accepted": 0, "angle_from_the_leaving_atom": 7}, {"atoms": "Ge2–H17", "group": "H", "length_ang": 1.542, "bond_order": 0.97, "charge": -0.06, "angle_from_the_leaving_atom": 105}], "other_changing_bonds": [{"atoms": "H4–O5", "length_ang": 1.429, "bond_order": 0.24}, {"atoms": "O5–O6", "length_ang": 1.72, "bond_order": 0.67}, {"atoms": "O10–H24", "length_ang": 1.55, "bond_order": 0.17}, {"atoms": "O11–H24", "length_ang": 1.023, "bond_order": 0.65}]}, {"point": "the products' complex", "molecules": "HSO₄⁻ + GeSi₂H₉O⁺ + 3 H₂O", "free_energy_at_25_C_kJ_per_mol": {"ωB97M-V": -352.3, "PBE0-D3(BJ)": -351.9, "r²SCAN-D4": -340.4, "LC-ωPBE-D3(BJ)": -358.7, "ωB97M-V in C-PCM": -348.4}, "energy_without_thermal_terms_by_ωB97M-V_kJ_per_mol": -411.7, "centre": "Ge2", "centre's_charge": 0.46, "centre's_neighbours": [{"atoms": "Ge2–H4", "group": "H(O), which leaves", "length_ang": 2.51, "bond_order": 0, "charge": 0.4}, {"atoms": "Ge2–Si1", "group": "SiH₃", "length_ang": 2.401, "bond_order": 0.98, "charge": 0.45}, {"atoms": "Ge2–Si3", "group": "SiH₃", "length_ang": 2.4, "bond_order": 0.98, "charge": 0.46}, {"atoms": "Ge2–O5", "group": "OH₂", "length_ang": 1.921, "bond_order": 0.59, "charge": -0.69, "hydrogen_bonds_accepted": 0}, {"atoms": "Ge2–H17", "group": "H", "length_ang": 1.54, "bond_order": 0.95, "charge": -0.06}]}], "barrier": {"at_25_C_kJ_per_mol": {"ωB97M-V": 129.6, "PBE0-D3(BJ)": 100.1, "r²SCAN-D4": 71.0, "LC-ωPBE-D3(BJ)": 146.1, "ωB97M-V in C-PCM": 144.3}, "range_over_the_methods_kJ_per_mol": 75.1, "that_range_as_percent_of_ωB97M-V's_barrier": 58, "by_ωB97M-V_it_runs": "from the separate reactants to saddle 1", "its_parts_by_ωB97M-V_kJ_per_mol": {"energy_in_a_vacuum": 87.5, "the_continuum": -4.6, "zero_point_energy": -3.0, "thermal_enthalpy": 2.4, "minus_T_times_entropy": 47.3}, "the_same_rise_by_the_structures'_B3LYP-D4_kJ_per_mol": 92.5}, "rates": [{"celsius": 25, "barrier_by_ωB97M-V_kJ_per_mol": 129.6, "log10_of_the_rate_per_second_with_1_mol_per_L_of_etchant_with_its_parts_together": {"ωB97M-V": -9.9, "PBE0-D3(BJ)": -4.7, "r²SCAN-D4": 0.4, "LC-ωPBE-D3(BJ)": -12.8, "ωB97M-V in C-PCM": -12.5}}, {"celsius": 80, "barrier_by_ωB97M-V_kJ_per_mol": 139.0, "log10_of_the_rate_per_second_with_1_mol_per_L_of_etchant_with_its_parts_together": {"ωB97M-V": -7.7, "PBE0-D3(BJ)": -3.3, "r²SCAN-D4": 1.0, "LC-ωPBE-D3(BJ)": -10.1, "ωB97M-V in C-PCM": -9.9}}, {"celsius": 130, "barrier_by_ωB97M-V_kJ_per_mol": 147.6, "log10_of_the_rate_per_second_with_1_mol_per_L_of_etchant_with_its_parts_together": {"ωB97M-V": -6.2, "PBE0-D3(BJ)": -2.4, "r²SCAN-D4": 1.4, "LC-ωPBE-D3(BJ)": -8.3, "ωB97M-V in C-PCM": -8.1}}], "net_reaction": {"about": "That bond's reaction with the neutral reagent, between separate molecules in the continuum with no explicit water, each at 1 mol/L but for water, which is pure. The path's own products may differ from these, as by taking up water. Against eight measured equilibria, ωB97M-V's net reactions are 28 kJ/mol (109%) too favourable for the four in which HF replaces a borate's OH, and 6 (47%) off on average for the rest.", "smiles": "O=S(=O)(O)OO + [SiH3][GeH2][SiH3] >> O=S(=O)(O)O + [OH][GeH]([SiH3])[SiH3]", "free_energy_at_25_C_kJ_per_mol": {"ωB97M-V": -368.2, "PBE0-D3(BJ)": -363.8, "r²SCAN-D4": -357.2, "LC-ωPBE-D3(BJ)": -372.0, "CCSD(T)": -374.6, "ωB97M-V in C-PCM": -360.6}, "energy_without_thermal_terms_by_ωB97M-V_kJ_per_mol": -374.5}, "starts_in_the_search": 7858, "doubts": ["Some of these results are doubtful; see the notes after them."], "series": ["Ge–H, with H or SiH₃ on the centre, in which what changes is the number of SiH₃ groups on the centre", "MH–H with two M′H₃ groups, in which what changes is the elements M and M′", "GeH(SiH₃)₂–H with each etchant"], "structures_ang": {"the separate cluster": ["Si -1.481 -1.152 -0.720", "Ge -0.502 0.791 0.270", "Si 1.864 0.550 0.514", "H -1.223 -2.344 0.131", "H -2.951 -0.991 -0.875", "H -0.888 -1.396 -2.061", "H -0.806 2.025 -0.609", "H -1.141 1.042 1.655", "H 2.465 1.764 1.126", "H 2.170 -0.618 1.382", "H 2.494 0.328 -0.813"], "the reactants' complex": ["Si -3.500 1.158 0.039", "Ge -2.542 -0.992 -0.400", "Si -1.663 -1.136 -2.623", "H -1.447 -1.310 0.635", "O 2.646 1.618 1.078", "O 2.124 2.290 -0.079", "S 0.587 1.747 -0.436", "O 0.210 2.720 -1.430", "O -0.148 1.779 0.816", "O 0.764 0.391 -0.958", "O 1.468 -1.552 0.653", "O 0.388 -0.380 2.635", "O 3.941 -0.735 0.502", "H -3.412 1.507 1.481", "H -2.824 2.215 -0.754", "H -4.936 1.145 -0.348", "H -3.643 -2.063 -0.226", "H -2.678 -1.764 -3.513", "H -0.435 -1.970 -2.668", "H -1.356 0.210 -3.165", "H 3.164 0.857 0.707", "H -0.438 -0.810 2.910", "H 2.464 -1.372 0.672", "H 1.064 -1.187 1.537", "H 4.602 -0.957 1.179", "H 0.108 0.424 2.145", "H 4.364 -0.928 -0.351", "H 1.127 -0.904 -0.040"], "saddle 1": ["Si -1.825 2.253 2.372", "Ge -0.679 0.210 1.885", "Si -1.553 -1.769 2.910", "H -0.897 -0.061 0.292", "O -0.830 -0.004 -1.135", "O -0.892 -0.070 -2.853", "S 0.231 -1.043 -3.408", "O 0.253 -2.239 -2.568", "O -0.201 -1.269 -4.777", "O 1.515 -0.312 -3.344", "O 2.567 0.174 -1.055", "O 1.755 -2.079 -0.187", "O 0.855 2.145 -0.781", "H -3.252 2.122 1.988", "H -1.730 2.547 3.825", "H -1.207 3.365 1.605", "H 0.847 0.340 2.068", "H -2.992 -1.901 2.573", "H -0.818 -2.959 2.411", "H -1.399 -1.678 4.385", "H -0.305 0.844 -1.097", "H 1.146 -2.246 -0.944", "H 2.272 -0.672 -0.540", "H 2.237 -0.013 -2.005", "H 0.704 2.662 0.027", "H 1.196 -2.096 0.605", "H 1.006 2.796 -1.486", "H 1.995 0.951 -0.767"], "the products' complex": ["Si -0.346 1.739 2.605", "Ge 1.422 0.256 1.941", "Si 1.026 -2.107 2.072", "H 1.511 -0.173 -0.531", "O 1.701 0.618 0.074", "O 1.324 -1.530 -1.281", "S 0.381 -1.823 -2.377", "O 0.872 -2.849 -3.274", "O -0.898 -2.470 -1.710", "O -0.055 -0.597 -3.051", "O -1.608 1.312 -1.831", "O 0.443 2.653 -0.727", "O -2.259 -0.832 -0.249", "H -1.526 1.504 1.740", "H -0.677 1.409 4.014", "H 0.099 3.150 2.508", "H 2.796 0.664 2.505", "H 0.958 -2.421 3.522", "H -0.264 -2.442 1.427", "H 2.142 -2.854 1.448", "H 1.214 1.459 -0.297", "H -0.359 2.279 -1.178", "H -2.262 1.725 -2.416", "H -1.101 0.675 -2.389", "H -1.400 -1.817 -1.100", "H 0.921 3.152 -1.408", "H -1.908 -0.725 0.648", "H -2.147 0.045 -0.687"]}, "notes_on_the_results": {"doubts": ["The structures' own method gives a barrier 37 kJ/mol lower, so ωB97M-V's own saddle may lie elsewhere."]}, "run_times": ["search by a learned potential (OrbMol-v2) plus a model of solvation (28 atoms): 582 s on 32 vCPUs (AMD EPYC).", "convergence of saddles, with the descents to their ends, by B3LYP-D4 in C-PCM water, in PySCF (28 atoms): 1,411 s on 16 vCPUs (AMD EPYC).", "relaxation of the lowest candidates by B3LYP-D4 in C-PCM water, in PySCF, 2 runs (28 atoms): 506 to 693 s each on 16 vCPUs (AMD EPYC, Intel Xeon).", "vibrations by B3LYP-D4 in C-PCM water, in PySCF, 3 runs (28 atoms): 712 to 891 s each on 32 vCPUs (AMD EPYC, Intel Xeon).", "search by a learned potential (OrbMol-v2) plus a model of solvation, 3 runs (11 to 17 atoms): 15 to 750 s each on 16 vCPUs (AMD EPYC).", "relaxation of the lowest candidates by B3LYP-D4 in C-PCM water, in PySCF, 4 runs (7 to 12 atoms): 24 to 68 s each on 4 vCPUs (AMD EPYC).", "vibrations by B3LYP-D4 in C-PCM water, in PySCF, 4 runs (7 to 12 atoms): 86 to 249 s each on 4 vCPUs (AMD EPYC).", "relaxation of the lowest candidates by B3LYP-D4 in C-PCM water, in PySCF (17 atoms): 199 s on 8 vCPUs (AMD EPYC).", "vibrations by B3LYP-D4 in C-PCM water, in PySCF (17 atoms): 281 s on 16 vCPUs (AMD EPYC).", "search by a learned potential (OrbMol-v2) plus a model of solvation, 2 runs (7 to 8 atoms): 141 to 193 s each on 4 vCPUs (AMD EPYC).", "def2-TZVPD single points in PySCF, in four functionals in SMD water, and in ωB97M-V also in C-PCM and a vacuum, 3 runs (28 atoms): 686 to 972 s each on 8 vCPUs (AMD EPYC, Intel Xeon).", "def2-TZVPD single points in PySCF, in four functionals in SMD water, and in ωB97M-V also in C-PCM and a vacuum, 5 runs (7 to 17 atoms): 82 to 347 s each on 4 vCPUs (AMD EPYC)."]}